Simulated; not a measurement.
{"formula": "CsAu", "space_group": "Pm-3m", "property": "relaxed structure and ground state", "method": {"name": "optB86b-vdW", "program": "VASP 6.6.1", "in_general": "The crystal is relaxed with density functional theory in VASP, a plane-wave PAW code, using optB86b-vdW, a nonlocal van der Waals functional, with spin. DFT starts from a learned potential's guess (PET-MAD or PET-OMat) where that lies near the starting structure, and from the starting structure too where the guess goes far. A few collinear magnetic orders are tried wherever a moment survives, and the relaxation keeps the starting symmetry unless such an order lowers it. All this is at 0 K, for perfectly ordered crystals, without zero-point energy, spin–orbit coupling or a Hubbard U. VASP gives the energies, forces and stresses, and our own optimiser moves the atoms and the cell, with the stress corrected for the finite cutoff."}, "structure": {"cell": {"a": 4.219}, "sites": [["Cs", "1a", 0, 0, 0], ["Au", "1b", 0.5, 0.5, 0.5]], "relaxed_in": "optB86b-vdW", "starting_structure": "a measured one from the Crystallography Open Database", "before_relaxation": {"space_group": "Pm-3m", "cell": {"a": 4.258}, "sites": [["Cs", "1a", 0, 0, 0], ["Au", "1b", 0.5, 0.5, 0.5]]}}, "values": {"volume_Å3_per_atom": 37.56, "density_g_per_cm3": 7.29, "formation_energy_eV_per_atom": -0.367, "band_gap_eV": 1.02, "least_direct_gap_eV": 1.58, "magnetic_order": "none"}, "measured": ["Measured at 293 K: a = 4.258 Å (Zachwieja, Zeitschrift für anorganische und allgemeine Chemie 619, 1095, 1993; COD 1517937). The relaxed volume is 2.7% smaller."], "notes_on_the_results": {"notes": ["Relaxed CsAu: space group Pm-3m, 2 atoms in the primitive cell, 37.56 Å³ per atom, 7.29 g/cm³", "Neighbours: Cs has 8 Au at 3.65 Å and 6 Cs at 4.22 Å. Au has 8 Cs at 3.65 Å [cube].", "Formation energy: −0.367 eV per atom, from bcc Cs (space group Im-3m) and fcc Au (space group Fm-3m).", "Magnetism: no moments survive from a start with parallel spins.", "Band gap (optB86b-vdW): 1.02 eV, indirect, from R to X. The least direct gap is 1.58 eV, at R."]}, "run_times": {"this_calculation": ["VASP, optB86b-vdW single point (2 atoms, 54 k-points, spin-polarised, light settings): 15 s on 16 vCPUs (AMD EPYC).", "The learned potential PET-OMat, finite-difference Hessian to precondition DFT's relaxation, 2 runs (2 atoms): 8 to 10 s each on 4 vCPUs (AMD EPYC).", "VASP, optB86b-vdW relaxation, 2 runs (2 atoms): 37 s (54 k-points, 4 steps) and 41 s (256 k-points, 3 steps) on 16 vCPUs.", "VASP, optB86b-vdW single point with band energies (2 atoms, 128 k-points, bands at 53 k-points): 26 s on 16 vCPUs (AMD EPYC).", "Together these used 33 vCPU-minutes."]}}